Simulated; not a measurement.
{"formula": "V6CoAu", "space_group": "Pm-3", "property": "a calculation that gave no result", "of": {"calculation": "magnetocrystalline anisotropy", "settings": {"functional": "r2SCAN", "self-consistent": false}}, "method": {"name": "magnetocrystalline anisotropy, for the crystal as relaxed in r²SCAN", "program": "dft"}, "notes": ["The remaining notes are on the crystal's structure and ground state.", "r²SCAN puts the magnetic metals Cr, Fe and Co too low in energy beside many of their compounds, so one that has been made can seem unstable, most of all where that element is among its competing phases.", "r²SCAN can give a metal moments that are too large, or that the real one lacks, and can choose the wrong order."], "caution": "The crystal's structure or ground state is in some doubt; see the notes after the results.", "structure": {"cell": {"a": 4.749}, "sites": [["V", "6f", 0.2406, 0, 0.5], ["Co", "1a", 0, 0, 0], ["Au", "1b", 0.5, 0.5, 0.5]], "relaxed_in": "r²SCAN", "starting_structure": "a calculated one from the Open Quantum Materials Database"}, "ground_state": {"method": "r²SCAN", "program": "dft", "energy_above_hull_meV_per_atom": 50, "magnetic_order": "ferrimagnetic", "kind_of_order_is_decided_in_this_method": false}, "notes_on_the_results": {"notes": ["The anisotropy is not settled, since the spins' response to spin–orbit coupling comes out unstable. An unstable response may be the method's fault, or the calculated collinear order may be no minimum.", "The remaining notes are on the crystal's structure and ground state.", "The magnetic order is undecided, since the lowest states are too close to rank with confidence.", "In its magnetic order, a distortion shifts atoms by up to 0.02 Å, which is averaged out in the structure that is given."]}, "run_times": {"this_calculation": ["r²SCAN single point with force-theorem magnetic anisotropy, stopped by an error, 3 runs (8 atoms, 432 k-points, spin-polarised): 65 s to 2.3 min each on 16 vCPUs (AMD EPYC), summing to 4.7 min."]}}